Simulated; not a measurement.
{"material": "amorphous Si₉₅Li₅ oxide", "nominal_atomic_percent": {"Li": 1.71, "O": 65.81, "Si": 32.48}, "how_its_cells_were_made": "The learned potential PET-MAD-S 1.6 cooled 6 melts of about 100 atoms (starting temperature 4400 to 4500 K) at 97 to 120 K/ps, with its pressure corrected to DFT's, to 45% of their starting temperature, and then to 300 K in a few ps. VASP, in r²SCAN+rVV10 without spin, then relaxed each glass's atoms and volume at 0 K. Springs kept the hot anions from pairing. So fast a quench leaves more disorder than a real glass has, and the composition may really crystallise or unmix.", "cell": "Number 1 of 6. One cell's values scatter about the glass's.", "atoms_in_the_cell": {"Li": 2, "O": 65, "Si": 32}, "structure": {"method": "A learned potential's quench, last relaxed in r²SCAN+rVV10 by our DFT code.", "cubic_cell_side_angstrom": 11.194, "positions_angstrom": {"Li": [[7.08, 6.98, 2.79], [4.09, 9.96, 7.35]], "O": [[4.49, 2.04, 9.16], [2.54, 3.88, 4.38], [3.46, 8.45, 9.86], [10.77, 5.8, 1.07], [10.71, 9.9, 11.08], [0.46, 1.03, 0.88], [4.51, 2.21, 2.4], [8.23, 6.74, 1.41], [6.5, 1.25, 5.95], [7.85, 1.14, 8.27], [1.2, 9.85, 9.14], [5.93, 8.81, 10.81], [5.61, 11.07, 7.98], [6.88, 8.01, 6.2], [2.21, 6.0, 0.58], [3.32, 4.07, 6.93], [4.71, 6.39, 10.79], [6.56, 3.79, 2.04], [5.67, 7.62, 8.55], [7.33, 10.05, 1.44], [2.96, 4.25, 9.46], [1.53, 0.24, 4.01], [0.8, 4.34, 7.8], [5.02, 6.26, 6.52], [10.18, 0.15, 9.0], [4.35, 10.7, 1.86], [4.08, 0.41, 4.34], [8.04, 10.44, 10.14], [2.12, 10.17, 0.31], [4.67, 3.36, 0.12], [2.32, 2.12, 10.72], [0.43, 9.89, 2.26], [8.83, 4.39, 0.17], [0.79, 8.44, 7.12], [9.5, 8.44, 6.08], [7.83, 10.33, 6.63], [6.37, 0.33, 3.26], [3.52, 10.88, 9.27], [2.88, 9.23, 3.32], [2.78, 6.34, 5.08], [10.96, 3.04, 10.4], [4.97, 3.16, 5.16], [8.73, 1.81, 10.59], [8.78, 3.83, 8.9], [5.64, 8.91, 3.14], [6.88, 5.65, 3.99], [2.63, 6.29, 7.79], [9.01, 4.54, 2.71], [2.68, 1.86, 5.93], [7.92, 9.45, 4.13], [10.47, 6.43, 7.52], [0.43, 5.24, 5.38], [5.76, 0.2, 10.68], [1.16, 3.64, 1.33], [2.44, 10.57, 6.28], [1.34, 5.73, 2.97], [6.96, 3.56, 6.93], [9.48, 4.32, 6.55], [4.26, 5.07, 1.93], [7.51, 3.08, 4.35], [3.95, 7.79, 1.54], [10.02, 8.73, 8.71], [0.95, 8.97, 4.76], [7.52, 5.91, 7.68], [3.31, 8.36, 6.44]], "Si": [[0.89, 2.47, 0.23], [1.42, 9.88, 3.51], [2.57, 9.79, 9.99], [8.04, 9.02, 5.71], [6.33, 6.9, 7.23], [4.82, 0.7, 2.91], [9.33, 3.32, 10.34], [10.44, 8.01, 7.33], [6.97, 0.36, 7.17], [4.19, 9.13, 2.4], [2.67, 0.51, 5.11], [1.74, 5.28, 4.43], [6.51, 2.82, 5.56], [1.03, 5.27, 1.46], [3.61, 2.96, 10.18], [5.02, 3.62, 1.68], [3.49, 6.73, 6.47], [8.7, 0.6, 9.53], [3.43, 3.25, 5.57], [8.18, 4.41, 7.53], [3.78, 6.28, 0.94], [4.96, 7.79, 10.0], [0.62, 10.61, 0.83], [7.49, 4.37, 3.32], [4.91, 0.5, 9.34], [2.36, 4.71, 8.05], [6.78, 10.15, 11.11], [9.16, 5.48, 1.36], [6.88, 10.0, 3.0], [1.84, 9.05, 6.11], [10.9, 5.05, 6.8], [10.8, 9.93, 9.46]]}}, "density": {"method": "The volume that VASP's r²SCAN+rVV10 gave after the learned potential's quench.", "known_error": "It was 4% from the measured density (root mean square) in 45 oxide glasses and dense films.", "g_per_cm3": 2.31}, "thermal_conductivity": {"method": "Calculated by the harmonic theory of Allen and Feldman, in r²SCAN+rVV10 without spin, by our plane-wave PAW DFT code. That relaxed the cell's atoms again at its volume, to 0.003 eV/Å, and found its force constants by perturbation theory, at 500 eV and Γ. They were interpolated to 4×4×4 wavevectors, with the long-ranged forces of the Born charges. A mode's diffusivity sums its couplings to the others by the heat flux, and we gave that sum's delta function a Gaussian's standard deviation of 1.5 meV, which is four spacings of the lower half of the modes. The modes have Bose–Einstein statistics, and the structure is frozen at every temperature. Anharmonicity, the long free paths of sound waves, any electrons' heat and a film's interfaces are left out.", "known_error": "It usually reads low, and it failed its check on films. For about 55 bulk oxide glasses at room temperature, it gave a median 0.8 of the measured value, and 0.65 to 1.1 for eight in ten. About a quarter of those were measured as diffusivities, which we multiplied by our own heat capacities. For 19 oxide and nitride films the median was 0.8 too, but that range was 0.5 to 1.6, and it predicted the changes between one laboratory's films no better than assuming none. In–Zn and In–Ga–Zn oxides read 0.45 to 0.75, and no oxide of Hf or Zr could be checked. Other temperatures are nearly unchecked, and the cold values can be much lower still, as Si₃N₄'s was at 100 K.", "at_300_k_w_per_m_k": 0.917, "along_x_y_and_z_at_300_k_w_per_m_k": [0.973, 0.95, 0.829], "by_temperature_w_per_m_k": {"100 K": 0.432, "150 K": 0.614, "200 K": 0.745, "250 K": 0.843, "300 K": 0.917, "400 K": 1.02, "500 K": 1.09, "600 K": 1.13}}, "dielectric_response": {"method": "Perturbation theory in r²SCAN+rVV10 by our DFT code, on a shifted 2×2×2 mesh, with the ions' part from the harmonic modes at Γ. One soft mode can dominate that part in a cell.", "known_error": "These weren't themselves checked against measurements. In 356 oxide cells both constants were a median 2% above those of a method in VASP, whose static constant erred by about 25% against measured oxides. That one was 1.6 to 1.8 times too high for five of nine films with much La or Zr, and only 0.4 to 0.6 of the four highest measured constants, those of Nb₂O₅, SrTa₂O₆, LaLuO₃ and a bismuth borate.", "electronic_dielectric_constant": 2.22, "static_dielectric_constant": 4.16, "mean_born_charges_e": {"Li": 1.03, "O": -1.61, "Si": 3.21}}, "run_times": ["r²SCAN+rVV10 relaxation, perturbation theory with a field and Allen–Feldman sums in our DFT code (99 atoms): 369 s on 16 vCPUs (AMD EPYC)."]}